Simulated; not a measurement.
{"formula": "YSc5In6", "space_group": "Immm", "property": "altermagnetism and spin splitting", "method": {"name": "r²SCAN", "program": "dft", "known_error": "Its classing of a given order agreed with a second analysis for all 137 antiferromagnets in our tests, so it is as sure as the calculated order and structure."}, "notes": ["The remaining notes are on the crystal's structure and ground state.", "r²SCAN can give a metal moments that are too large, or that the real one lacks, and can choose the wrong order."], "values": {"is_altermagnet": false, "largest_spin_moment_within_a_sphere_μB": 0.41}, "structure": {"cell": {"a": 4.576, "b": 8.772, "c": 13.745}, "sites": [["Y", "2a", 0, 0, 0], ["Sc", "2d", 0.5, 0, 0.5], ["Sc", "4i", 0, 0, 0.3328], ["Sc", "4j", 0.5, 0, 0.1701], ["In", "4h", 0, 0.2447, 0.5], ["In", "8l", 0, 0.2525, 0.1685]], "relaxed_in": "r²SCAN", "starting_structure": "a calculated one from the Alexandria database"}, "ground_state": {"method": "r²SCAN", "program": "dft", "energy_above_hull_meV_per_atom": 11, "magnetic_order": "antiferromagnetic"}, "notes_on_the_results": {"notes": ["In the calculated order, spins are parallel out to 3.27 Å, and opposed in all of the Sc1–Y pairs at 4.39 Å and in all of the Sc2–Sc3 pairs at 4.39 Å. An element's sites are numbered as they come in the structure. The real crystal's pattern can be another.", "It isn't an altermagnet, since a translation takes one spin's atoms to the other's, which makes the two spins' bands the same at every k-point. None of the orders that were searched is one."]}}